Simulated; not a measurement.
{"molecule": "ZrCl3(OAc)", "what": "How (acetato)trichlorozirconium ionises, takes up an electron and breaks into ions, in the gas", "formula": "C2H3Cl3O2Zr", "ligands": {"OAc": "acetato"}, "about": "Each species is calculated as one molecule in vacuum, in its lowest form found. Molecules are chosen to fill series, and some have never been made.", "series": ["The ions of MCl3(OAc), in the gas", "The ions of ZrCl3X, in the gas", "Ions by the loss of Cl from MCl3(OAc), in the gas", "Ions by the loss of Cl from ZrCl3X, in the gas", "Ions by the loss of OAc from MCl3(OAc), in the gas", "Ions by the loss of X from ZrCl3X, in the gas"], "method": {"program": "PySCF 2.15.1, with density fitting. Our own code converges most of its orbitals, by direct minimisation, moves the atoms, and does some of its sums in a faster order.", "structures": "Relaxed in ωB97X-D3(BJ) and def2-TZVP (def2-SVP on C and H past 12 atoms), with core potentials beyond Kr, and with diffuse s and p functions for an anion. Differences of its forces gave the harmonic vibrations. Hirshfeld's charges and spins rest on spherical, spin-restricted Hartree–Fock atoms in their ground configurations, with fractional fillings.", "search": "A neutral's shapes, conformers and spins were searched with the learned potential OrbMol-v2, and then with DFT. Each ion was relaxed in its likely spins, first in def2-SVP, from the neutral's structure, from forms that the potential proposed and, with up to 8 atoms, from stretched and bent ones. It's the lowest form that any start reached, even if its bonds changed. Other isomers weren't searched for, and may lie lower. For ZrCl3(OAc)⁺, a low form with other bonds that the search had passed over was then tried in ωB97M-V. Whatever its spin, such a further form is given only if, with the shared terms, it's over 0.05 eV below the first in ωB97M-V, and below it in another functional too.", "energies": "Differences of single points on those structures, with all electrons and scalar relativity (X2C), in x2c-TZVPPall with diffuse s, p and d functions (on H, x2c-TZVPall with a diffuse s). Each electronic state is the lowest found in ωB97X-D3(BJ), and the other methods start from it. Open shells are unrestricted, and so is a singlet where that was found to lower it. The main method is ωB97M-V, whose VV10 term is added after convergence, and B2GP-PLYP is a double hybrid. Each species has the spin that is lowest in ωB97M-V, unless all three other functionals put another lower. PBE0, and r²SCAN more so, tend to spread a hole or an extra electron too widely, which makes such ions too stable. An anion counts only if it holds its electron, in ωB97M-V and at its own structure, since the energy of one that doesn't depends on the basis.", "CCSD(T)": "On BHandHLYP's determinant of the same state, in x2c-QZVPPall with diffuse s to f functions (on H, x2c-TZVPPall with diffuse s and p). The empty orbitals are cut to the natural ones with fillings over about 10⁻⁴, and MP2 adds the rest. The valence is correlated, with the outer core of groups 1 to 12 and the filled d shell of groups 13 and 14. It isn't extrapolated to a complete basis.", "shared_terms": "Every method's value includes the same spin–orbit shift, from two-component X2C with Boettger's screening, in a split-valence basis, with 30% exact and 70% non-collinear Slater exchange, whose spin part is scaled where a transition metal's spin would otherwise change. In tests that scaling itself lowered a state by up to 0.14 eV (2% of an ionisation energy), and which states had it isn't recorded. The shift can also miss much of a degenerate level's lowering, which matters most in small radicals of heavy metals. Adiabatic values and thresholds are for 0 K, with the same unscaled zero-point energies. Vertical ones have none. An affinity is positive where the anion lies below the neutral.", "neutrals_whose_search_was_refined_in_PBE0-D3(BJ)_in_dft": ["ZrCl3(OAc)", "ZrCl3", "OAc"]}, "checks_against_measurements": ["On 24 measured vertical ionisation energies of transition metals' compounds (d⁰ and d¹⁰ halides and oxides, metallocenes and two carbonyls), ωB97M-V is off by a mean of 0.22 eV (2.3%), which passes the limit of 5% that was set beforehand, as do its trends. It had no case like this one, so this counts as unchecked.", "On 23 measured adiabatic ionisation energies of transition metals' compounds (small oxides, carbonyls, Cp compounds and three monofluorides), ωB97M-V is off by a mean of 0.22 eV (2.9%), which passes the limit of 5% that was set beforehand, as do its trends. It had no case like this one, so this counts as unchecked.", "On 36 measured adiabatic electron affinities of transition metals' compounds (mostly oxides and carbonyls, with only two halides), ωB97M-V is off by a mean of 0.20 eV (9.8%), which passes the limit of 12% that was set beforehand, as do its trends. It had no case like this one, so this counts as unchecked.", "On 14 measured vertical detachment energies (two thirds of them of metal halides' closed-shell anions), ωB97M-V is off by a mean of 0.13 eV (2.7%), but that is too few to judge. It gave no value for 1 more. Its mean signed error is -2.0%, and its largest is 0.22 eV. Its differences between related molecules are 17% off, and 5 of the 5 that are clearly not zero have the right sign. The other methods' mean errors are PBE0-D3(BJ) 11.1% on 14, r²SCAN-D4 15.0% on 14, B2GP-PLYP-D3(BJ) 5.4% on 14, CCSD(T) 1.2% on 14.", "On 16 measured thresholds of dissociative ionisation (of halomethanes, three hydrides and three carbonyls), ωB97M-V is off by a mean of 0.25 eV (2.1%), which passes the limit of 3% that was set beforehand, as do its trends. It had no case like this one, so this counts as unchecked.", "Vertical affinities and the other thresholds have no check of their own."], "check_of_the_search": "120 of these molecules, of up to 25 atoms, were drawn at random and calculated again from other starts, with twice the search. Of 63 main-group ones, 59 kept their ionisation energies and adiabatic affinity within 0.05 eV (about 0.5% of an ionisation energy), and in 1 a value changed by over 0.2 eV or only one search found the ion. Of 57 with a transition metal, 54 kept their ionisation energies and adiabatic affinity within 0.05 eV (about 0.5% of an ionisation energy), and in none a value changed by over 0.2 eV or only one search found the ion.", "check_in_a_second_code": "Psi4 1.11 repeated ωB97M-V's single points for 56 small molecules drawn at random, from its own first guess and with no search for the electronic state. Of 99 adiabatic ionisation energies and affinities, 88 agree within 0.02 eV (about 0.2% of an ionisation energy, or 1% of an affinity), and 9 differ by over 0.1 eV. In 8 of those Psi4's total energies are the higher, as they would be if it stopped in a higher state. The median difference is 0.3 meV. ", "doubts": ["Some of these results are doubtful; see the notes after them."], "ionisation": {"vertical_ionisation_energy": {"eV": {"ωB97M-V": 11.34, "PBE0-D3(BJ)": 10.92, "r²SCAN-D4": 10.59, "B2GP-PLYP-D3(BJ)": 11.31, "CCSD(T)": 11.4}, "agreement": "They agree on its sign, and span 0.81 eV (7% of ωB97M-V's).", "of_which_eV": {"spin–orbit": -0.01}}, "adiabatic_ionisation_energy": {"eV": {"ωB97M-V": 10.32, "PBE0-D3(BJ)": 10.12, "r²SCAN-D4": 10.1, "B2GP-PLYP-D3(BJ)": 10.32, "CCSD(T)": 10.44}, "agreement": "They agree on its sign, and span 0.34 eV (3% of ωB97M-V's).", "of_which_eV": {"zero-point": -0.01, "spin–orbit": 0.0}}, "the_ion's_relaxation_from_the_neutral's_structure_in_ωB97M-V_eV": -1.02, "the_orbital_that_is_emptied_in_ωB97M-V": {"percent_on": {"Cl 3p": 99}, "rms_radius_Å": 2.2, "without_that_electron_it_is_a": "doublet"}}, "attachment": {"vertical_electron_affinity": {"eV": {"ωB97M-V": 0.84, "PBE0-D3(BJ)": 0.88, "r²SCAN-D4": 0.83, "B2GP-PLYP-D3(BJ)": 0.7, "CCSD(T)": 0.76}, "agreement": "They agree on its sign, and span 0.18 eV (21% of ωB97M-V's).", "of_which_eV": {"spin–orbit": 0.0}}, "adiabatic_electron_affinity": {"eV": {"ωB97M-V": 1.35, "PBE0-D3(BJ)": 1.25, "r²SCAN-D4": 1.21, "B2GP-PLYP-D3(BJ)": 1.2, "CCSD(T)": 1.26}, "agreement": "They agree on its sign, and span 0.15 eV (11% of ωB97M-V's).", "of_which_eV": {"zero-point": 0.03, "spin–orbit": 0.0}}, "anion's_vertical_detachment_energy": {"eV": {"ωB97M-V": 1.88, "PBE0-D3(BJ)": 1.81, "r²SCAN-D4": 1.7, "B2GP-PLYP-D3(BJ)": 1.73, "CCSD(T)": 1.79}, "agreement": "They agree on its sign, and span 0.18 eV (10% of ωB97M-V's).", "of_which_eV": {"spin–orbit": 0.0}}, "the_ion's_relaxation_from_the_neutral's_structure_in_ωB97M-V_eV": -0.48, "the_extra_electron's_orbital_in_the_relaxed_anion_in_ωB97M-V": {"percent_on": {"Zr 4d": 73, "Cl 3p": 9, "Zr 5s": 6, "C 2p": 4, "beyond the free atoms' filled and partly filled shells": 8}, "rms_radius_Å": 1.7, "without_that_electron_it_is_a": "singlet"}}, "breaking": {"a_threshold_is": "The least energy that an electron has to bring, for two parts at rest in their lowest forms. An ion can appear later than that, since no barrier or rate of breaking is calculated, and attachment happens only at the molecule's resonances, which aren't calculated either. A negative threshold means that the step gives out energy. To break a bond into neutrals or an ion pair, an electron usually has to excite the molecule first, which can take several eV more than the energy given. Only the breaks that are listed were calculated, and another, such as one within a ligand or the loss of H2 or HX, may need less.", "breaks": [{"parts": [{"species": "ZrCl2(OAc)", "name": "(acetato)dichlorozirconium", "spins": {"ZrCl2(OAc)": "doublet", "ZrCl2(OAc)⁺": "singlet", "ZrCl2(OAc)⁻": "singlet"}, "in_ωB97M-V_eV": {"adiabatic ionisation energy": 6.76, "adiabatic electron affinity": 0.97}}, {"species": "Cl", "name": "chlorine atom", "spins": {"Cl": "doublet", "Cl⁺": "triplet", "Cl⁻": "singlet"}, "in_ωB97M-V_eV": {"adiabatic ionisation energy": 12.99, "adiabatic electron affinity": 3.59}}], "thresholds": [{"bond dissociation energy at 0 K": "ZrCl3(OAc) → ZrCl2(OAc) + Cl", "eV": {"ωB97M-V": 4.68, "PBE0-D3(BJ)": 4.67, "r²SCAN-D4": 4.79, "B2GP-PLYP-D3(BJ)": 4.78, "CCSD(T)": 4.74}, "agreement": "They agree on its sign, and span 0.12 eV (3% of ωB97M-V's).", "of_which_eV": {"zero-point": -0.04, "spin–orbit": -0.04}}, {"dissociative ionisation": "e⁻ + ZrCl3(OAc) → ZrCl2(OAc)⁺ + Cl + 2 e⁻", "eV": {"ωB97M-V": 11.44, "PBE0-D3(BJ)": 11.36, "r²SCAN-D4": 11.44, "B2GP-PLYP-D3(BJ)": 11.47, "CCSD(T)": 11.49}, "agreement": "They agree on its sign, and span 0.13 eV (1% of ωB97M-V's).", "of_which_eV": {"zero-point": -0.03, "spin–orbit": -0.04}, "dissociation_energy_of_ZrCl3(OAc)⁺_into_these_in_ωB97M-V_eV": 1.12}, {"dissociative ionisation": "e⁻ + ZrCl3(OAc) → ZrCl2(OAc) + Cl⁺ + 2 e⁻", "eV": {"ωB97M-V": 17.67, "PBE0-D3(BJ)": 17.65, "r²SCAN-D4": 17.82, "B2GP-PLYP-D3(BJ)": 17.66, "CCSD(T)": 17.64}, "agreement": "They agree on its sign, and span 0.18 eV (1% of ωB97M-V's).", "of_which_eV": {"zero-point": -0.04, "spin–orbit": -0.01}, "dissociation_energy_of_ZrCl3(OAc)⁺_into_these_in_ωB97M-V_eV": 7.35}, {"dissociative attachment": "e⁻ + ZrCl3(OAc) → ZrCl2(OAc)⁻ + Cl", "eV": {"ωB97M-V": 3.71, "PBE0-D3(BJ)": 3.82, "r²SCAN-D4": 3.87, "B2GP-PLYP-D3(BJ)": 3.86, "CCSD(T)": 3.71}, "agreement": "They agree on its sign, and span 0.16 eV (4% of ωB97M-V's).", "of_which_eV": {"zero-point": -0.07, "spin–orbit": -0.04}, "dissociation_energy_of_ZrCl3(OAc)⁻_into_these_in_ωB97M-V_eV": 5.06}, {"dissociative attachment": "e⁻ + ZrCl3(OAc) → ZrCl2(OAc) + Cl⁻", "eV": {"ωB97M-V": 1.1, "PBE0-D3(BJ)": 1.15, "r²SCAN-D4": 1.22, "B2GP-PLYP-D3(BJ)": 1.27, "CCSD(T)": 1.22}, "agreement": "They agree on its sign, and span 0.17 eV (15% of ωB97M-V's).", "of_which_eV": {"zero-point": -0.04, "spin–orbit": 0.0}, "dissociation_energy_of_ZrCl3(OAc)⁻_into_these_in_ωB97M-V_eV": 2.45}, {"ion pair": "e⁻ + ZrCl3(OAc) → ZrCl2(OAc)⁺ + Cl⁻ + e⁻", "eV": {"ωB97M-V": 7.85, "PBE0-D3(BJ)": 7.84, "r²SCAN-D4": 7.87, "B2GP-PLYP-D3(BJ)": 7.97, "CCSD(T)": 7.96}, "agreement": "They agree on its sign, and span 0.13 eV (2% of ωB97M-V's).", "of_which_eV": {"zero-point": -0.03, "spin–orbit": 0.0}}]}, {"parts": [{"species": "ZrCl3", "name": "zirconium trichloride", "spins": {"ZrCl3": "doublet", "ZrCl3⁺": "singlet", "ZrCl3⁻": "singlet"}, "in_ωB97M-V_eV": {"adiabatic ionisation energy": 7.89, "adiabatic electron affinity": 1.42}}, {"species": "OAc", "name": "the neutral radical of the acetato ligand", "spins": {"OAc": "doublet", "OAc⁺": "singlet", "OAc⁻": "singlet"}, "in_ωB97M-V_eV": {"adiabatic ionisation energy, to OAc⁺ (rearranged)": 7.61, "adiabatic electron affinity": 3.23}, "notes": ["OAc⁺ has 1 stretched or broken C–C bond (2.47 Å) and 1 new C–O contact at a bonding distance (1.56 Å).", "In the search's def2-SVP, the lowest form with the neutral's bonds is a triplet 3.3 eV higher, which may not be a minimum."]}], "thresholds": [{"bond dissociation energy at 0 K": "ZrCl3(OAc) → ZrCl3 + OAc", "eV": {"ωB97M-V": 5.36, "PBE0-D3(BJ)": 5.1, "r²SCAN-D4": 5.01, "B2GP-PLYP-D3(BJ)": 5.37, "CCSD(T)": 5.44}, "agreement": "They agree on its sign, and span 0.43 eV (8% of ωB97M-V's).", "of_which_eV": {"zero-point": -0.13, "spin–orbit": 0.0}}, {"dissociative ionisation": "e⁻ + ZrCl3(OAc) → ZrCl3⁺ + OAc + 2 e⁻", "eV": {"ωB97M-V": 13.25, "PBE0-D3(BJ)": 12.92, "r²SCAN-D4": 12.78, "B2GP-PLYP-D3(BJ)": 13.2, "CCSD(T)": 13.32}, "agreement": "They agree on its sign, and span 0.54 eV (4% of ωB97M-V's).", "of_which_eV": {"zero-point": -0.11, "spin–orbit": 0.0}, "dissociation_energy_of_ZrCl3(OAc)⁺_into_these_in_ωB97M-V_eV": 2.93}, {"dissociative ionisation": "e⁻ + ZrCl3(OAc) → ZrCl3 + OAc⁺ (rearranged) + 2 e⁻", "eV": {"ωB97M-V": 12.97, "PBE0-D3(BJ)": 12.98, "r²SCAN-D4": 13.03, "B2GP-PLYP-D3(BJ)": 12.99, "CCSD(T)": 13.09}, "agreement": "They agree on its sign, and span 0.12 eV (1% of ωB97M-V's).", "of_which_eV": {"zero-point": -0.04, "spin–orbit": 0.0}, "dissociation_energy_of_ZrCl3(OAc)⁺_into_these_in_ωB97M-V_eV": 2.65}, {"dissociative attachment": "e⁻ + ZrCl3(OAc) → ZrCl3⁻ + OAc", "eV": {"ωB97M-V": 3.94, "PBE0-D3(BJ)": 3.82, "r²SCAN-D4": 3.73, "B2GP-PLYP-D3(BJ)": 4.07, "CCSD(T)": 3.99}, "agreement": "They agree on its sign, and span 0.34 eV (9% of ωB97M-V's).", "of_which_eV": {"zero-point": -0.15, "spin–orbit": 0.0}, "dissociation_energy_of_ZrCl3(OAc)⁻_into_these_in_ωB97M-V_eV": 5.29}, {"dissociative attachment": "e⁻ + ZrCl3(OAc) → ZrCl3 + OAc⁻", "eV": {"ωB97M-V": 2.13, "PBE0-D3(BJ)": 2.09, "r²SCAN-D4": 2.15, "B2GP-PLYP-D3(BJ)": 2.21, "CCSD(T)": 2.19}, "agreement": "They agree on its sign, and span 0.12 eV (6% of ωB97M-V's).", "of_which_eV": {"zero-point": -0.1, "spin–orbit": 0.0}, "dissociation_energy_of_ZrCl3(OAc)⁻_into_these_in_ωB97M-V_eV": 3.48}, {"ion pair": "e⁻ + ZrCl3(OAc) → ZrCl3⁺ + OAc⁻ + e⁻", "eV": {"ωB97M-V": 10.02, "PBE0-D3(BJ)": 9.9, "r²SCAN-D4": 9.92, "B2GP-PLYP-D3(BJ)": 10.04, "CCSD(T)": 10.07}, "agreement": "They agree on its sign, and span 0.17 eV (2% of ωB97M-V's).", "of_which_eV": {"zero-point": -0.08, "spin–orbit": 0.0}}]}], "notes": ["In ωB97M-V the lowest dissociative ionisation here is e⁻ + ZrCl3(OAc) → ZrCl2(OAc)⁺ + Cl + 2 e⁻, at 11.44 eV. It's the lowest in the other methods too.", "In ωB97M-V the lowest dissociative attachment here is e⁻ + ZrCl3(OAc) → ZrCl2(OAc) + Cl⁻, at 1.10 eV. It's the lowest in the other methods too."]}, "structures": [{"species": "ZrCl3(OAc)", "spin": "singlet", "in_ωB97X-D3(BJ)": {"parts": [{"part": "Zr", "count": 1, "Hirshfeld_charge_e": 0.68}, {"part": "Cl", "count": 2, "distances_Å": {"Zr–Cl": 2.322}, "Hirshfeld_charge_e": -0.17}, {"part": "Cl", "count": 1, "distances_Å": {"Zr–Cl": 2.336}, "Hirshfeld_charge_e": -0.2}, {"part": "OAc", "count": 1, "distances_Å": {"Zr–O": [2.153, 2.209]}, "Hirshfeld_charge_e": -0.13}], "angles_degrees": {"Cl–Zr–Cl": [103, 104, 114], "Cl–Zr–O": [89, 93, 95, 118, 122, 148], "O–Zr–O": [60]}, "zero_point_energy_eV": 1.511, "atoms_Å": "Zr 0.000 0.000 0.000; Cl 1.231 -1.633 -1.098; Cl 1.294 1.397 1.332; Cl -1.233 -1.206 1.575; O -0.001 1.411 -1.700; C -1.265 1.375 -1.752; C -2.042 2.118 -2.782; O -1.856 0.642 -0.882; H -2.972 2.488 -2.351; H -1.444 2.927 -3.197; H -2.295 1.414 -3.580"}}, {"species": "ZrCl3(OAc)⁺", "spin": "doublet", "⟨S²⟩_in_ωB97M-V": 0.76, "starts_relaxed": {"by the learned potential": 24, "by DFT": 3}, "in_ωB97X-D3(BJ)": {"parts": [{"part": "Zr", "count": 1, "Hirshfeld_charge_e": 0.84, "Hirshfeld_spin": 0.0}, {"part": "Cl", "count": 1, "distances_Å": {"Zr–Cl": 2.268}, "Hirshfeld_charge_e": -0.06, "Hirshfeld_spin": 0.0}, {"part": "Cl", "count": 2, "distances_Å": {"Zr–Cl": 2.435}, "Hirshfeld_charge_e": 0.08, "Hirshfeld_spin": 0.5}, {"part": "OAc", "count": 1, "distances_Å": {"Zr–O": [2.086, 2.09]}, "Hirshfeld_charge_e": 0.06, "Hirshfeld_spin": 0.0}], "angles_degrees": {"Cl–Zr–Cl": [65, 114, 115], "Cl–Zr–O": [97, 98, 113, 133, 134], "O–Zr–O": [63]}, "zero_point_energy_eV": 1.502, "atoms_Å": "Zr 0.000 0.000 0.000; Cl 0.466 -1.796 -1.304; Cl 1.677 0.478 1.700; Cl -0.654 -0.576 2.272; O 0.186 1.808 -1.031; C -1.094 1.919 -1.124; C -1.746 3.031 -1.839; O -1.760 0.967 -0.563; H -2.744 3.204 -1.439; H -1.122 3.922 -1.795; H -1.840 2.729 -2.889"}}, {"species": "ZrCl3(OAc)⁻", "spin": "doublet", "⟨S²⟩_in_ωB97M-V": 0.75, "starts_relaxed": {"by the learned potential": 24, "by DFT": 3}, "in_ωB97X-D3(BJ)": {"parts": [{"part": "Zr", "count": 1, "Hirshfeld_charge_e": 0.41, "Hirshfeld_spin": 0.81}, {"part": "Cl", "count": 2, "distances_Å": {"Zr–Cl": 2.424}, "Hirshfeld_charge_e": -0.33, "Hirshfeld_spin": 0.02}, {"part": "Cl", "count": 1, "distances_Å": {"Zr–Cl": 2.462}, "Hirshfeld_charge_e": -0.37, "Hirshfeld_spin": 0.07}, {"part": "OAc", "count": 1, "distances_Å": {"Zr–O": [2.257, 2.272]}, "Hirshfeld_charge_e": -0.38, "Hirshfeld_spin": 0.09}], "angles_degrees": {"Cl–Zr–Cl": [105, 114, 115], "Cl–Zr–O": [86, 88, 91, 92, 143], "O–Zr–O": [58]}, "zero_point_energy_eV": 1.482, "atoms_Å": "Zr 0.000 0.000 0.000; Cl -1.800 -0.995 1.284; Cl -0.851 2.142 -0.756; Cl 2.136 0.114 1.220; O 0.714 -2.029 -0.732; C 1.308 -1.495 -1.711; C 2.145 -2.324 -2.650; O 1.203 -0.247 -1.894; H 3.198 -2.109 -2.455; H 1.957 -3.385 -2.492; H 1.929 -2.043 -3.683"}}], "notes_on_the_results": {"doubts": ["The methods disagree on the spin of ZrCl2(OAc)⁻: the triplet is lower in PBE0-D3(BJ) and r²SCAN-D4, by up to 0.03 eV. The relaxed ZrCl2(OAc)⁻ is taken as the singlet in every method.", "In ωB97M-V, ZrCl2(OAc)⁻ is a mixture of spins (⟨S²⟩ is 0.23, against 0.00 for a pure singlet), and no energy is corrected for that.", "The methods disagree on the spin of ZrCl3⁻: the triplet is lower in PBE0-D3(BJ), by up to 0.02 eV. The relaxed ZrCl3⁻ is taken as the singlet in every method.", "In the reference determinant of B2GP-PLYP-D3(BJ), ZrCl3⁻ is a mixture of spins (⟨S²⟩ is 0.62, against 0.00 for a pure singlet), which makes B2GP-PLYP-D3(BJ) less sure."]}, "run_times": ["ωB97X-D3(BJ) relaxations of a neutral species, with its vibrations, and its single points in four functionals and with spin–orbit coupling, and its ions at that structure, its Hartree–Fock orbitals and its dipole in small fields, in PySCF, 2 runs (10 to 11 atoms): 1,494 to 2,340 s each on 8 vCPUs (AMD EPYC, Intel Xeon).", "CCSD(T) in a quadruple-zeta basis, in PySCF, 12 runs (10 to 11 atoms): 289 to 14,164 s each on 32 vCPUs (AMD EPYC, Intel Xeon).", "search over the ions' shapes, conformers and spins, with the learned potential OrbMol-v2, 4 runs (4 to 11 atoms): 20 to 55 s each on 4 vCPUs (AMD EPYC).", "ωB97X-D3(BJ) relaxations of a cation, with its vibrations, and its single points in four functionals and with spin–orbit coupling, in PySCF, 2 runs (10 to 11 atoms): 595 to 2,902 s each on 8 vCPUs (AMD EPYC, Intel Xeon).", "ωB97X-D3(BJ) relaxations of an anion, with its vibrations, and its single points in four functionals and with spin–orbit coupling, in PySCF, 2 runs (10 to 11 atoms): 2,208 to 2,535 s each on 8 vCPUs (AMD EPYC).", "ωB97X-D3(BJ) relaxations of a cation, with a single point in ωB97M-V, in PySCF (11 atoms): 125 s on 8 vCPUs (AMD EPYC).", "search over shapes, conformers and spins, with the learned potential OrbMol-v2 (10 atoms): 28 s on 4 vCPUs (AMD EPYC).", "ωB97X-D3(BJ) relaxations of a neutral species, with its vibrations, and its single points in four functionals and with spin–orbit coupling, and its ions at that structure, its Hartree–Fock orbitals and its dipole in small fields, in PySCF, 3 runs (1 to 7 atoms): 20 to 479 s each on 4 vCPUs (AMD EPYC).", "CCSD(T) in a quadruple-zeta basis, in PySCF, 3 runs (1 atoms): 6 to 10 s each on 4 vCPUs (AMD EPYC).", "ωB97X-D3(BJ) relaxations of a cation, with its vibrations, and its single points in four functionals and with spin–orbit coupling, in PySCF, 3 runs (1 to 7 atoms): 14 to 255 s each on 4 vCPUs (AMD EPYC).", "ωB97X-D3(BJ) relaxations of an anion, with its vibrations, and its single points in four functionals and with spin–orbit coupling, in PySCF, 3 runs (1 to 7 atoms): 13 to 1,141 s each on 4 vCPUs (AMD EPYC).", "CCSD(T) in a quadruple-zeta basis, in PySCF, 6 runs (4 atoms): 79 to 512 s each on 16 vCPUs (AMD EPYC, Intel Xeon).", "CCSD(T) in a quadruple-zeta basis, in PySCF, 3 runs (7 atoms): 28 to 250 s each on 8 vCPUs (AMD EPYC)."]}